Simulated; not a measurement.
{"formula": "Cs2RbIn9", "space_group": "I-4m2", "property": "refractive index and optical absorption", "method": {"name": "r²SCAN by independent particles, moved to HSE06's gap, without excitons, local fields, phonons or spin–orbit coupling", "program": "dft", "known_error": "In our tests on 54 crystals with direct gaps over 1.2 eV, it missed the refractive index measured below the gap by 3% on average, while Abbe numbers were about a quarter too high, and absorption near the edge was often only half the measured."}, "notes": ["Coordinates of k are in the reciprocal axes of the conventional cell."], "caution": "The crystal's structure or ground state is in some doubt; see the notes after the results.", "values": {"refractive_index_at_long_wavelengths": 5.87, "electronic_permittivity": 34.4, "refractive_index_at_589_nm": 3.86, "refractive_index_at_589_nm_by_polarisation": {"across c": 3.57, "along c": 4.4}, "birefringence_at_long_wavelengths": 1.322, "birefringence_at_589_nm": 0.829, "abbe_number": null, "onset_of_direct_absorption_at_1_per_μm_eV": 0.41, "onset_above_band_gap_eV": 0.15, "onset_of_direct_absorption_at_10_per_μm_eV": 0.61, "direct_absorption_at_589_nm_per_μm": 91, "efficiency_of_an_ideal_solar_cell_0.5_μm_thick_by_direct_absorption_percent": 3.2}, "structure": {"cell": {"a": 7.134, "c": 16.744}, "sites": [["Cs", "4e", 0, 0, 0.1231], ["Rb", "2c", 0, 0.5, 0.25], ["In", "2d", 0, 0.5, 0.75], ["In", "8i", 0.1958, 0, 0.3581], ["In", "8i", 0.2938, 0, 0.5296]], "relaxed_in": "r²SCAN", "starting_structure": "a guess, made by putting other elements into another crystal's structure, and relaxing or resizing it with learned potentials"}, "ground_state": {"method": "r²SCAN", "program": "dft", "energy_above_hull_meV_per_atom": 2, "magnetic_order": "none"}, "notes_on_the_results": {"notes": ["Every transition is moved up by 0.09 eV, which makes the least direct gap 0.39 eV, as in HSE06. The band gap in HSE06 is 0.26 eV, and without phonons nothing is absorbed between the two.", "The transition across r²SCAN's least direct gap, at a point near k = (0.36, 0.36, 1), is allowed: its Kane energy 2|p|²/m is 2.04 eV, as a mean over polarisations (3.1 across c and 0.00 along c).", "Some polarisation reaches 1 per μm at 0.40 eV, and at 0.56 eV all of them do, a spread of 0.16 eV. By axis, it is first reached at 0.40 eV across c and 0.56 eV along c.", "Up to 7 eV, the mean ε₂, smoothed by 0.1 eV, has peaks of 34 at 0.7 eV and 31 at 2.0 eV.", "Light of 589 nm lies above the direct gap, so the index there is the real part of a complex one, which we haven't tested and which can change fast with the wavelength. The mean index doesn't rise from 656 nm to 486, where it is 4.41 and 2.50, so it has no Abbe number.", "Sunlight (AM1.5G) offers 69.0 mA/cm² above the band gap of 0.26 eV, of which a film 500 nm thick on a mirror, with no reflection at its front, absorbs 66.9 by direct transitions. With only the radiative loss of a perfect absorber with that gap, a film's efficiency would be 3.2%.", "The onsets share the error of HSE06's gap. In our tests on 27 semiconductors to which it gave under 1 eV, HSE06 missed the measured gap by 0.2 eV on average.", "The remaining notes are on the crystal's structure and ground state.", "In r²SCAN, a gap as narrow as this crystal's is often half the real one, or less."]}, "run_times": {"this_property": ["HSE06 single point with band energies, 3 runs (12 atoms, 32 k-points): from 62 s (bands at 9 k-points) to 91 s (bands at 10 k-points) on 16 vCPUs (Intel Xeon), summing to 4.0 min.", "r²SCAN single point with independent-particle optics (12 atoms, 75 k-points, 145 bands, k·p interpolation between the k-points): 2.2 min on 4 vCPUs (Intel Xeon).", "r²SCAN single point with independent-particle optics (12 atoms, 75 k-points, 1 k-point for the optics, 17 empty bands): 58 s on 4 vCPUs (Intel Xeon).", "Together these used 76 vCPU-minutes."]}}